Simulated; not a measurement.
{"formula": "Sr2CePuO6", "space_group": "P2_1/c", "property": "band gap", "method": {"name": "HSE06, without phonons or spin–orbit coupling", "program": "dft", "known_error": "We have no test on such magnets, and in our tests on four magnetic dioxides of actinides HSE06 missed the measured gap by 0.3 eV on average."}, "notes": ["The least direct gap is taken within one spin.", "Spin–orbit coupling, which is left out, splits a partly filled f shell, and may change this gap markedly.", "Coordinates of k are in the reciprocal axes of the conventional cell.", "The remaining notes are on the crystal's structure and ground state.", "A partly filled 5f shell has several states in r²SCAN, and a calculation can end in one that is up to 0.1 eV per atom above the lowest, with another gap and another ranking of the magnetic orders.", "r²SCAN puts the filled 5f levels of plutonium too high and the empty ones too low, so the real gap may be much wider than r²SCAN's, as it was by 1.5 to 2 eV in our tests of three dioxides.", "r²SCAN can choose the wrong magnetic order, or give one to a crystal that really has none."], "caution": "The crystal's structure or ground state is in some doubt; see the notes after the results.", "structure": {"cell": {"a": 5.994, "b": 6.139, "c": 10.502, "beta": 125.1}, "sites": [["Sr", "4e", 0.2639, 0.0465, 0.7483], ["Ce", "2a", 0, 0, 0], ["Pu", "2d", 0.5, 0, 0.5], ["O", "4e", 0.1453, 0.0434, 0.2516], ["O", "4e", 0.2635, 0.7032, 0.0582], ["O", "4e", 0.3576, 0.2081, 0.0607]], "relaxed_in": "r²SCAN", "starting_structure": "a calculated one from the Alexandria database"}, "values": {"band_gap_eV": 3.05, "gap_type": "indirect, but nearly direct", "valence_top_at": "zone-boundary point k = (0.5, 0, −1)", "conduction_bottom_at": "Γ", "least_direct_gap_eV": 3.07, "least_direct_gap_at": "Γ", "band_gap_with_spin_orbit_eV": null}, "ground_state": {"method": "r²SCAN", "program": "dft", "energy_above_hull_meV_per_atom": 24, "band_gap_eV": 0.93, "band_gap_with_spin_orbit_eV": 0.76, "magnetic_order": "ferromagnetic", "kind_of_order_is_decided_in_this_method": false}, "notes_on_the_results": {"notes": ["Both edges belong to the majority spin.", "HSE06 with spin–orbit coupling isn't set up here for magnets. The change that the coupling makes in r²SCAN would leave a gap of 2.88 eV, but what it does to this partly filled shell there needn't hold in HSE06.", "The remaining notes are on the crystal's structure and ground state.", "The ground state's moments on plutonium are the spins alone, without the orbital moments that spin–orbit coupling brings. The real moments on plutonium, and their order, may be quite different, or they may vanish.", "The magnetic order is undecided, since the lowest states are too close to rank with confidence."]}, "run_times": {"this_property": ["HSE06 single point with band energies, 2 runs (20 atoms, 24 k-points, bands at 4 k-points, spin-polarised): 7.6 to 8.8 min each on 16 vCPUs (Intel Xeon).", "PBEsol+U single point, 2 runs (20 atoms, 8 k-points, spin-polarised): 30 to 40 s each on 4 vCPUs (Intel Xeon).", "PBEsol+U search for the lowest filling of the orbitals (20 atoms, 8 k-points, spin-polarised, light settings): 4.4 min on 4 vCPUs (Intel Xeon).", "Together these used 4.8 vCPU-hours."]}}